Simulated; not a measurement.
{"material": "amorphous Al₇₂Sr₁₇Si₁₁ oxynitride with 23% N", "family": "silicate glasses and oxynitrides", "design": {"base": "Al", "second": "Si", "second_percent": 11, "third": "Sr", "third_percent": 17, "fourth": null, "fourth_percent": 0, "nitrogen": 23}, "nominal_atomic_percent": {"Al": 31.06, "N": 13.08, "O": 43.79, "Si": 4.74, "Sr": 7.33}, "method": "One cell of this glass, which learned potentials quenched from the melt and DFT then relaxed. One cell's values scatter about the glass's. Springs kept the hot anions from pairing. So fast a quench leaves more disorder than a real glass has, and the composition may really crystallise or unmix. VASP then calculated the cells in r²SCAN+rVV10 at one k-point, without spin. A cell counts as relaxed if no force is over 0.15 eV/Å. A learned potential proposes how the ions follow a strain or a field, and directions in which it slides are pinned. That can leave one cell's modulus a fifth too high. The moduli are Voigt's averages, an upper bound. Neighbours are counted within 1.32 times the cation's usual distance to its three nearest anions, and their means are over the cations. The mean bond length averages each kind of bond's median. The formation energy is from the elements' crystals and molecules, whose runs had their own cutoff and k-meshes, with no correction. The electrons' responses are plain r²SCAN's. The spectrum is of independent electrons on a finer mesh, with the empty bands raised by HSE06's shift. Tauc's line is fitted where α is 30,000 to 200,000 per cm, and no gap is given where it ends well below the cells' lowest transitions. The index is at 633 nm, from ε∞ in a finite field, with that spectrum's dispersion.", "check_against_measurements": {"summary": "Against measurements on dense films and bulk glasses of oxides and oxynitrides, this method's mean error, and its root-mean-square error in a change, were: density 1% low and 5% (45 cases); Young's modulus 18% low and 21% (29 cases); index 1% high and 3% (34 cases); dielectric constant κ 3% low and 37% (76 cases); Tauc gap 13% low and 23% (31 cases, and 1 with no value). Over amorphous materials of all sorts, they were 1% high and 2% for 50 bond lengths, and 1% high and 13% for 53 coordination numbers. No formation energy or thermal conductivity was compared.", "properties": {"density": {"bar": "met", "least_change_taken_as_resolved": "12%"}, "Young's modulus": {"bar": "missed, with an error in a change of 21% (23% among films), against a bar of 11% and 64% for predicting no change", "least_change_taken_as_resolved": "26%"}, "refractive index": {"bar": "missed, with an error in a change of 4.1% among films, against a bar of 3.5% and 19% for predicting no change", "least_change_taken_as_resolved": "7%"}, "dielectric constant κ": {"bar": "missed, with an error in a change of 37% (45% among films), against a bar of 15% and 90% for predicting no change", "least_change_taken_as_resolved": "57%"}, "Tauc gap": {"bar": "missed, with an error in a change of 23%, against a bar of 9% and 39% for predicting no change", "least_change_taken_as_resolved": "26%"}, "mean bond length": {"bar": "missed, with an error in a change of 2.7% among films, against a bar of 2% and 22% for predicting no change", "least_change_taken_as_resolved": "4%"}, "mean coordination number": {"bar": "missed, with an error in a change of 13% (15% among films), against a bar of 10% and 69% for predicting no change", "least_change_taken_as_resolved": "17%"}}}, "atoms_in_the_cell": {"Al": 31, "N": 13, "O": 44, "Si": 5, "Sr": 7}, "density_g_per_cm3": 3.276, "youngs_modulus_gpa": 139.598, "mean_coordination": 4.744, "mean_bond_length_angstrom": 2.003, "formation_energy_ev_per_atom": -2.749, "bulk_modulus_gpa": 108.924, "shear_modulus_gpa": 54.259, "failures": [], "structure_from_the_learned_potential": {"cubic_cell_side_angstrom": 10.791, "positions_angstrom": {"Al": [[4.096, 4.841, 6.186], [7.755, 6.902, 9.819], [5.451, 5.101, 1.018], [4.136, 1.708, 5.561], [4.613, 3.468, 3.478], [7.981, 4.09, 9.802], [3.703, 10.034, 1.514], [3.072, 9.328, 8.966], [1.436, 1.413, 1.487], [10.373, 5.859, 0.323], [7.717, 7.06, 2.265], [6.856, 0.703, 6.182], [9.816, 5.478, 7.885], [5.5, 0.725, 2.622], [6.748, 5.243, 7.291], [10.332, 2.973, 1.899], [8.092, 10.181, 9.125], [5.436, 0.434, 10.091], [6.205, 5.526, 4.01], [9.135, 6.536, 5.488], [0.345, 10.348, 8.836], [5.411, 2.922, 8.133], [9.988, 1.429, 10.239], [3.194, 6.569, 4.276], [10.717, 9.484, 4.116], [4.703, 9.505, 4.552], [1.375, 8.902, 0.841], [4.155, 2.333, 0.5], [4.517, 6.012, 8.931], [9.061, 8.766, 7.253], [2.837, 7.126, 10.51]], "N": [[3.364, 7.504, 8.757], [9.136, 5.623, 9.61], [7.972, 10.634, 7.398], [5.45, 1.718, 6.794], [4.299, 4.449, 7.962], [1.092, 6.997, 0.304], [8.947, 3.461, 3.013], [10.424, 1.318, 1.166], [4.537, 3.652, 1.65], [9.856, 6.19, 2.2], [4.7, 0.65, 0.961], [6.366, 10.013, 5.12], [7.959, 6.087, 4.014]], "O": [[3.709, 10.665, 5.447], [1.775, 6.578, 3.191], [1.174, 10.17, 5.069], [2.245, 1.634, 6.293], [2.026, 10.544, 1.713], [6.789, 4.913, 10.732], [2.266, 10.042, 7.53], [3.222, 8.518, 0.787], [7.544, 8.618, 3.086], [10.569, 7.731, 4.478], [4.576, 1.671, 3.764], [9.651, 10.424, 9.937], [7.871, 1.927, 5.189], [7.895, 7.634, 0.601], [8.392, 5.322, 6.733], [6.28, 6.476, 8.575], [1.556, 9.649, 9.942], [4.606, 10.091, 9.084], [10.243, 5.208, 4.713], [1.186, 2.748, 2.764], [6.388, 3.697, 3.849], [3.76, 3.434, 5.153], [4.108, 5.84, 10.725], [0.302, 1.33, 8.816], [2.642, 5.764, 5.762], [7.147, 1.337, 2.711], [0.278, 8.774, 2.373], [10.048, 7.038, 7.057], [7.046, 10.712, 10.365], [6.172, 6.154, 2.242], [4.981, 2.159, 9.678], [5.74, 5.571, 5.857], [4.344, 5.376, 3.712], [0.016, 4.171, 0.665], [8.207, 8.179, 5.761], [8.766, 2.553, 9.787], [10.609, 9.468, 7.476], [0.144, 4.175, 7.532], [8.086, 8.374, 8.753], [4.784, 9.847, 2.873], [9.14, 10.172, 4.251], [7.029, 3.748, 8.243], [3.897, 8.02, 4.894], [2.405, 2.316, 0.262]], "Si": [[0.259, 7.165, 2.966], [7.629, 2.57, 3.707], [2.219, 0.021, 6.105], [7.775, 9.276, 4.546], [9.207, 5.09, 3.441]], "Sr": [[5.832, 8.705, 7.421], [8.556, 10.267, 1.502], [1.526, 7.685, 6.777], [9.153, 2.331, 7.3], [1.221, 3.688, 5.146], [2.217, 4.677, 1.529], [1.997, 2.978, 8.655]]}}, "structure_relaxed_by_dft": {"cubic_cell_side_angstrom": 10.787, "positions_angstrom": {"Al": [[4.104, 4.852, 6.185], [7.79, 6.968, 9.771], [5.441, 5.049, 1.042], [4.131, 1.698, 5.589], [4.594, 3.456, 3.511], [7.986, 4.063, 9.81], [3.699, 10.009, 1.509], [3.078, 9.305, 8.965], [1.424, 1.399, 1.509], [10.364, 5.841, 0.314], [7.667, 7.061, 2.254], [6.875, 0.727, 6.167], [9.789, 5.51, 7.87], [5.478, 0.723, 2.638], [6.736, 5.241, 7.301], [10.316, 2.962, 1.896], [8.11, 10.216, 9.089], [5.431, 0.442, 10.089], [6.186, 5.532, 4.017], [9.123, 6.559, 5.472], [0.384, 10.347, 8.801], [5.429, 2.917, 8.143], [10.026, 1.427, 10.232], [3.187, 6.571, 4.293], [10.722, 9.478, 4.082], [4.707, 9.498, 4.559], [1.373, 8.879, 0.828], [4.144, 2.322, 0.514], [4.54, 6.003, 8.95], [9.058, 8.821, 7.204], [2.849, 7.1, 10.515]], "N": [[3.385, 7.484, 8.762], [9.114, 5.632, 9.608], [8.007, 10.637, 7.35], [5.463, 1.704, 6.811], [4.341, 4.457, 7.96], [1.098, 6.964, 0.294], [8.925, 3.47, 2.997], [10.409, 1.296, 1.181], [4.501, 3.623, 1.69], [9.843, 6.187, 2.177], [4.702, 0.638, 0.969], [6.373, 10.047, 5.09], [7.94, 6.103, 3.995]], "O": [[3.723, 10.645, 5.475], [1.769, 6.587, 3.213], [1.196, 10.139, 5.038], [2.227, 1.615, 6.285], [2.021, 10.525, 1.699], [6.774, 4.707, 0.026], [2.271, 10.014, 7.53], [3.214, 8.486, 0.801], [7.53, 8.628, 3.059], [10.533, 7.732, 4.462], [4.572, 1.659, 3.799], [9.673, 10.426, 9.897], [7.889, 1.94, 5.179], [7.843, 7.628, 0.584], [8.371, 5.364, 6.723], [6.305, 6.468, 8.622], [1.559, 9.618, 9.928], [4.605, 10.077, 9.1], [10.226, 5.219, 4.698], [1.166, 2.745, 2.777], [6.373, 3.702, 3.868], [3.752, 3.425, 5.189], [4.12, 5.812, 10.731], [0.361, 1.335, 8.819], [2.635, 5.763, 5.777], [7.125, 1.35, 2.704], [0.286, 8.754, 2.354], [10.029, 7.068, 7.046], [7.056, 10.739, 10.325], [6.126, 6.151, 2.245], [4.968, 2.162, 9.683], [5.741, 5.6, 5.863], [4.323, 5.358, 3.753], [0.004, 4.153, 0.655], [8.2, 8.203, 5.729], [8.809, 2.543, 9.745], [10.62, 9.494, 7.429], [0.14, 4.217, 7.532], [8.094, 8.408, 8.713], [4.756, 9.839, 2.883], [9.147, 10.18, 4.203], [7.048, 3.744, 8.239], [3.916, 8.008, 4.924], [2.393, 2.301, 0.28]], "Si": [[0.243, 7.147, 2.956], [7.618, 2.584, 3.698], [2.219, 10.787, 6.101], [7.771, 9.298, 4.513], [9.183, 5.1, 3.424]], "Sr": [[5.833, 8.724, 7.411], [8.533, 10.279, 1.472], [1.515, 7.667, 6.792], [9.196, 2.334, 7.286], [1.208, 3.697, 5.171], [2.211, 4.666, 1.564], [1.981, 3.054, 8.699]]}}, "run_times": ["melt and quench on the learned potential PET-MAD-S 1.6 (with VASP's single points, to correct its pressure), 6 runs (99 to 100 atoms): 2,549 to 2,767 s each on 4 vCPUs (Intel Xeon).", "r²SCAN+rVV10 relaxation in VASP, 6 runs (99 to 100 atoms): 208 to 716 s each on 16 vCPUs (AMD EPYC, Intel Xeon).", "r²SCAN response to a field in VASP, 4 runs (99 to 100 atoms): 747 to 1,230 s each on 16 vCPUs (AMD EPYC, Intel Xeon).", "r²SCAN+rVV10 force constants in VASP, 4 runs (99 to 100 atoms): 644 to 1,065 s each on 16 vCPUs (AMD EPYC, Intel Xeon).", "r²SCAN+rVV10 elastic constants in VASP, 6 runs (99 to 100 atoms): 585 to 1,150 s each on 16 vCPUs (AMD EPYC, Intel Xeon).", "HSE06 levels in VASP, 4 runs (99 to 100 atoms): 82 to 173 s each on 16 vCPUs (AMD EPYC, Intel Xeon).", "r²SCAN optical spectrum in VASP, 4 runs (99 to 100 atoms): 293 to 633 s each on 16 vCPUs (AMD EPYC, Intel Xeon)."]}